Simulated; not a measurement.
{"formula": "InAl7N8", "space_group": "Cm", "property": "refractive index and optical absorption", "method": {"name": "r²SCAN by independent particles, moved to HSE06's gap, without excitons, local fields, phonons or spin–orbit coupling", "program": "dft", "known_error": "In our tests on 54 crystals with direct gaps over 1.2 eV, it missed the refractive index measured below the gap by 3% on average, while Abbe numbers were about a quarter too high, and absorption near the edge was often only half the measured."}, "notes": ["The remaining notes are on the crystal's structure and ground state.", "The gap in r²SCAN is typically 20 to 30% too narrow, by our tests."], "structure": {"cell": {"a": 10.17, "b": 6.314, "c": 7.463, "beta": 132.77}, "sites": [["In", "2a", 0, 0, 0], ["Al", "2a", 0.0872, 0, 0.6678], ["Al", "2a", 0.5007, 0, 0.0077], ["Al", "2a", 0.5767, 0, 0.6676], ["Al", "4b", 0.2497, 0.2528, 0.5039], ["Al", "4b", 0.3372, 0.2498, 0.1753], ["N", "2a", 0.2086, 0, 0.0022], ["N", "2a", 0.277, 0, 0.6696], ["N", "2a", 0.6919, 0, 0.0059], ["N", "2a", 0.7505, 0, 0.6437], ["N", "4b", 0.0273, 0.2674, 0.1858], ["N", "4b", 0.4389, 0.2528, 0.5055]], "relaxed_in": "r²SCAN", "starting_structure": "an ordered model of a disordered alloy, made by putting other elements into a structure from the Materials Project or the Crystallography Open Database and relaxing it with the learned potential PET-OMat"}, "values": {"refractive_index_at_long_wavelengths": 2.06, "electronic_permittivity": 4.24, "refractive_index_at_589_nm": 2.1, "refractive_index_at_589_nm_by_polarisation": {"along b": 2.09, "nearly perpendicular to the ab plane": 2.09, "at 4° from a": 2.13}, "birefringence_at_long_wavelengths": 0.036, "birefringence_at_589_nm": 0.041, "abbe_number": 36, "onset_of_direct_absorption_at_1_per_μm_eV": 4.56, "onset_above_band_gap_eV": 0.03, "onset_of_direct_absorption_at_10_per_μm_eV": 5.34, "direct_absorption_at_589_nm_per_μm": 0, "efficiency_of_an_ideal_solar_cell_0.5_μm_thick_by_direct_absorption_percent": 0.0}, "ground_state": {"method": "r²SCAN", "program": "dft", "energy_above_hull_meV_per_atom": 46, "magnetic_order": "none"}, "notes_on_the_results": {"notes": ["Every transition is moved up by 0.75 eV, which makes the least direct gap 4.53 eV, as in HSE06. That is also its band gap.", "The transition across r²SCAN's least direct gap, at Γ, is allowed: its Kane energy 2|p|²/m is 6.72 eV, as a mean over polarisations. That is summed over the 2 transitions within about 0.03 eV of the lowest. Another strong transition lies only 0.09 eV higher, and isn't counted.", "Some polarisation reaches 1 per μm at 4.54 eV, and at 4.63 eV all of them do, a spread of 0.09 eV. The first polarisation lies at 27° from a and the last at 17° from c, 89° apart.", "Up to 12 eV, the mean ε₂, smoothed, has a peak of 6.9 at 8.6 eV.", "The onsets share the error of HSE06's gap. In our tests on crystals other than halides to which it gave 4 to 6 eV, HSE06 missed 14 measured band gaps by 0.4 eV on average, nearly always too narrow, and 28 edges of absorption by as much, either way."]}, "run_times": {"this_property": ["HSE06 single point (16 atoms, 32 k-points): 21 s on 16 vCPUs (Intel Xeon).", "r²SCAN single point with independent-particle optics, 2 runs (16 atoms, 100 k-points): 10 s (1 k-point for the optics, 26 empty bands) and 93 s (42 empty bands) on 4 vCPUs (AMD EPYC).", "Together these used 12 vCPU-minutes."]}}